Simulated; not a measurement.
{"series": "Monolayers with Te on the site of an anion", "what_changes": "the host", "about": "These values are gathered from the members' own records, and the series may have further members that aren't given here. A pair of members is compared in the methods that have both. The methods disagree on it if two put it in opposite orders, each by more than any stated margin, and it's otherwise too close to tell if one is within that margin. Signs are counted likewise. A percentage is null where the mean size is within the margin. Agreement between methods doesn't show that they're right.", "quantities": [{"quantity": "the neutral defect's formation energy, with every element from its own phase, in eV", "methods_and_checks": ["Plane-wave DFT, of single defects or pairs in free-standing monolayers, in cells of 72 to 252 sites at Γ, with no spin–orbit coupling. Each charge's lowest shape and spin was searched for, and charged cells are corrected to a lone defect. HSE06, r²SCAN+rVV10 and rev-vdW-DF2 are relaxed on their own lattices. The screened hybrid, whose exact exchange follows the sheet's screening, is a single point on HSE06's structure. X_Y is X on a site of Y, v a vacancy, ad an adatom and i an interstitial. The levels missed their lab check, by about 15% of the gap against 12 that were measured on substrates, and ordered those no better than chance. HSE06's type of doping was right in 24 of 26 cases. No formation energy was checked against a measurement."], "members": [{"member": "Te_S in MoS₂", "HSE06": 1.04, "r²SCAN+rVV10": 1.13, "rev-vdW-DF2": 1.12}, {"member": "Te_S in WS₂", "HSE06": 1.28, "r²SCAN+rVV10": 1.37, "rev-vdW-DF2": 1.34}, {"member": "Te_Se in WSe₂", "HSE06": 0.85, "r²SCAN+rVV10": 0.88, "rev-vdW-DF2": 0.83}, {"member": "Te_Se in MoSe₂", "HSE06": 0.71, "r²SCAN+rVV10": 0.75, "rev-vdW-DF2": 0.7}, {"member": "Te_Se in InSe", "HSE06": 0.43, "r²SCAN+rVV10": 0.5, "rev-vdW-DF2": 0.43}, {"member": "Te_S in HfS₂", "HSE06": 1.21, "r²SCAN+rVV10": 1.33, "rev-vdW-DF2": 1.29}, {"member": "Te_S in ZrS₂", "HSE06": 1.1, "r²SCAN+rVV10": 1.2, "rev-vdW-DF2": 1.17}, {"member": "Te_Se in HfSe₂", "HSE06": 0.85, "r²SCAN+rVV10": 0.91, "rev-vdW-DF2": 0.84}, {"member": "Te_Se in ZrSe₂", "HSE06": 0.79, "r²SCAN+rVV10": 0.83, "rev-vdW-DF2": 0.77}, {"member": "Te_Se in PtSe₂", "HSE06": 0.14, "r²SCAN+rVV10": 0.18, "rev-vdW-DF2": 0.16}, {"member": "Te_S in PtS₂", "HSE06": 0.24, "r²SCAN+rVV10": 0.33, "rev-vdW-DF2": 0.33}, {"member": "Te_S in SnS₂", "HSE06": 0.7, "r²SCAN+rVV10": 0.8, "rev-vdW-DF2": 0.72}, {"member": "Te_Se in SnSe₂", "HSE06": 0.52, "r²SCAN+rVV10": 0.56, "rev-vdW-DF2": 0.48}, {"member": "Te_Se in PdSe₂", "HSE06": 0.09, "r²SCAN+rVV10": 0.12, "rev-vdW-DF2": 0.11}, {"member": "Te_Se in GaSe", "HSE06": 0.58, "r²SCAN+rVV10": 0.64, "rev-vdW-DF2": 0.57}, {"member": "Te_S in GaS", "HSE06": 0.84, "r²SCAN+rVV10": 0.97, "rev-vdW-DF2": 0.9}, {"member": "Te_N in MoSi₂N₄", "HSE06": 5.25, "r²SCAN+rVV10": 5.4, "rev-vdW-DF2": 5.04}, {"member": "Te_N(inner) in MoSi₂N₄", "HSE06": 8.08, "r²SCAN+rVV10": 8.35, "rev-vdW-DF2": 7.77}, {"member": "Te_N in WSi₂N₄", "HSE06": 5.27, "r²SCAN+rVV10": 5.45, "rev-vdW-DF2": 5.08}, {"member": "Te_N(inner) in WSi₂N₄", "HSE06": 8.68, "r²SCAN+rVV10": 8.95, "rev-vdW-DF2": 8.35}, {"member": "Te_O in SnO", "HSE06": 3.16, "r²SCAN+rVV10": 3.82, "rev-vdW-DF2": 3.6}, {"member": "Te_S in SnS", "HSE06": 0.58, "r²SCAN+rVV10": 0.76, "rev-vdW-DF2": 0.77}, {"member": "Te_Se in SnSe", "HSE06": 0.42, "r²SCAN+rVV10": 0.5, "rev-vdW-DF2": 0.45}, {"member": "Te_S in GeS", "HSE06": 0.62, "r²SCAN+rVV10": 0.75, "rev-vdW-DF2": 0.72}, {"member": "Te_Se in GeSe", "HSE06": 0.42, "r²SCAN+rVV10": 0.47, "rev-vdW-DF2": 0.41}, {"member": "Te_S in MoSSe", "HSE06": 0.88, "r²SCAN+rVV10": 0.98, "rev-vdW-DF2": 0.98}, {"member": "Te_Se in MoSSe", "HSE06": 0.82, "r²SCAN+rVV10": 0.85, "rev-vdW-DF2": 0.8}, {"member": "Te_S in WSSe", "HSE06": 1.11, "r²SCAN+rVV10": 1.2, "rev-vdW-DF2": 1.18}, {"member": "Te_Se in WSSe", "HSE06": 0.96, "r²SCAN+rVV10": 1.0, "rev-vdW-DF2": 0.93}, {"member": "Te_S in PdS₂", "HSE06": 0.23, "r²SCAN+rVV10": 0.32, "rev-vdW-DF2": 0.32}, {"member": "Te_Cl in ZrNCl", "HSE06": 3.17, "r²SCAN+rVV10": 3.46, "rev-vdW-DF2": 3.34}, {"member": "Te_N in ZrNCl", "note": "A carrier spreads over the cell, so this value depends on the cell's size. In r²SCAN+rVV10 it moves by +0.23 eV from Γ to the zone's boundary. At the charge 0 the same atoms were 1.2 eV lower as another defect, in HSE06, which isn't counted.", "HSE06": 6.36, "r²SCAN+rVV10": 6.74, "rev-vdW-DF2": 6.31}, {"member": "Te_S in TiS₃", "HSE06": 0.77, "r²SCAN+rVV10": 0.8, "rev-vdW-DF2": 0.78}, {"member": "Te_S(inner) in TiS₃", "HSE06": 1.45, "r²SCAN+rVV10": 1.6, "rev-vdW-DF2": 1.54}, {"member": "Te_Cl in BiOCl", "HSE06": 2.86, "r²SCAN+rVV10": 3.15, "rev-vdW-DF2": 3.08}, {"member": "Te_O in BiOCl", "note": "At the charge 0 the same atoms were 0.8 eV lower as another defect, in HSE06, which isn't counted.", "HSE06": 5.21, "r²SCAN+rVV10": 6.04, "rev-vdW-DF2": 5.74}], "agreement": {"margin": 0.1, "all methods": {"on_each_member's_sign": {"agree": 35, "disagree": 0, "too_close_to_tell": 1}, "on_each_pair's_order": {"agree": 557, "disagree": 0, "too_close_to_tell": 73}}, "r²SCAN+rVV10 against HSE06": {"on_each_member's_sign": {"agree": 35, "disagree": 0, "too_close_to_tell": 1}, "on_each_pair's_order": {"agree": 563, "disagree": 0, "too_close_to_tell": 67}, "mean_difference": 0.151, "mean_absolute_difference_as_percent_of_the_mean_size": 8.0, "mean_absolute_difference_in_changes_between_members_as_percent_of_their_mean_size": 7.1}, "rev-vdW-DF2 against HSE06": {"on_each_member's_sign": {"agree": 35, "disagree": 0, "too_close_to_tell": 1}, "on_each_pair's_order": {"agree": 558, "disagree": 0, "too_close_to_tell": 72}, "mean_difference": 0.0356, "mean_absolute_difference_as_percent_of_the_mean_size": 5.6, "mean_absolute_difference_in_changes_between_members_as_percent_of_their_mean_size": 7.6}}}, {"quantity": "the (+1/0) level, in eV above the middle of each method's own gap", "methods_and_checks": ["Plane-wave DFT, of single defects or pairs in free-standing monolayers, in cells of 72 to 252 sites at Γ, with no spin–orbit coupling. Each charge's lowest shape and spin was searched for, and charged cells are corrected to a lone defect. HSE06, r²SCAN+rVV10 and rev-vdW-DF2 are relaxed on their own lattices. The screened hybrid, whose exact exchange follows the sheet's screening, is a single point on HSE06's structure. X_Y is X on a site of Y, v a vacancy, ad an adatom and i an interstitial. The levels missed their lab check, by about 15% of the gap against 12 that were measured on substrates, and ordered those no better than chance. HSE06's type of doping was right in 24 of 26 cases. No formation energy was checked against a measurement."], "members": [{"member": "Te_S in MoS₂", "note": "No such level was found in or near the gap."}, {"member": "Te_S in WS₂", "note": "No such level was found in or near the gap."}, {"member": "Te_Se in WSe₂", "note": "No such level was found in or near the gap."}, {"member": "Te_Se in MoSe₂", "note": "No such level was found in or near the gap."}, {"member": "Te_Se in InSe", "note": "HSE06's gap is 2.27 eV. In HSE06 and the screened hybrid the perfect sheet's own level for trapped holes is deeper than this one or within 0.2 eV of it, so in this step the defect holds them little better, if at all.", "HSE06": -1.38, "screened hybrid": -1.39}, {"member": "Te_S in HfS₂", "note": "HSE06's gap is 2.18 eV. The defect overlaps its images, so this value depends on the cell's size. In r²SCAN+rVV10 it moves by -0.19 eV from Γ to the zone's boundary. In HSE06 the charge +1 is never the lowest (negative U).", "HSE06": -0.93, "screened hybrid": -0.96, "r²SCAN+rVV10": -0.85, "rev-vdW-DF2": -0.69}, {"member": "Te_S in ZrS₂", "note": "HSE06's gap is 2.05 eV. In HSE06 the charge +1 is never the lowest (negative U).", "HSE06": -0.77, "screened hybrid": -0.8, "r²SCAN+rVV10": -0.73, "rev-vdW-DF2": -0.6}, {"member": "Te_Se in HfSe₂", "note": "No such level was found in or near the gap."}, {"member": "Te_Se in ZrSe₂", "note": "No such level was found in or near the gap, though a (+2/0) level was."}, {"member": "Te_Se in PtSe₂", "note": "No such level was found in or near the gap."}, {"member": "Te_S in PtS₂", "note": "HSE06's gap is 2.69 eV.", "HSE06": -1.5, "screened hybrid": -1.42, "r²SCAN+rVV10": -1.32, "rev-vdW-DF2": -1.2}, {"member": "Te_S in SnS₂", "note": "HSE06's gap is 2.52 eV. In HSE06 the perfect sheet's own level for trapped holes is deeper than this one or within 0.2 eV of it, so in this step the defect holds them little better, if at all. In HSE06 the charge +1 is never the lowest (negative U).", "HSE06": -0.98, "screened hybrid": -1.0, "r²SCAN+rVV10": -0.96, "rev-vdW-DF2": -0.82}, {"member": "Te_Se in SnSe₂", "note": "HSE06's gap is 1.52 eV. In HSE06 and the screened hybrid the perfect sheet's own level for trapped holes is deeper than this one or within 0.2 eV of it, so in this step the defect holds them little better, if at all. In HSE06 the charge +1 is never the lowest (negative U).", "HSE06": -0.81, "screened hybrid": -0.84, "r²SCAN+rVV10": -0.72}, {"member": "Te_Se in PdSe₂", "note": "No such level was found in or near the gap."}, {"member": "Te_Se in GaSe", "note": "HSE06's gap is 2.85 eV. In HSE06 and the screened hybrid the perfect sheet's own level for trapped holes is deeper than this one or within 0.2 eV of it, so in this step the defect holds them little better, if at all.", "HSE06": -1.69, "screened hybrid": -1.7, "r²SCAN+rVV10": -1.61}, {"member": "Te_S in GaS", "note": "HSE06's gap is 3.24 eV. In HSE06 and the screened hybrid the perfect sheet's own level for trapped holes is deeper than this one or within 0.2 eV of it, so in this step the defect holds them little better, if at all.", "HSE06": -1.87, "screened hybrid": -1.88, "r²SCAN+rVV10": -1.73, "rev-vdW-DF2": -1.55}, {"member": "Te_N in MoSi₂N₄", "note": "HSE06's gap is 2.28 eV.", "HSE06": 0.42, "screened hybrid": 0.34, "r²SCAN+rVV10": 0.22, "rev-vdW-DF2": 0.16}, {"member": "Te_N(inner) in MoSi₂N₄", "note": "HSE06's gap is 2.28 eV.", "HSE06": -0.95, "screened hybrid": -1.04, "r²SCAN+rVV10": -1.13, "rev-vdW-DF2": -1.12}, {"member": "Te_N in WSi₂N₄", "note": "HSE06's gap is 2.64 eV.", "HSE06": 0.0, "screened hybrid": -0.02, "r²SCAN+rVV10": -0.16, "rev-vdW-DF2": -0.17}, {"member": "Te_N(inner) in WSi₂N₄", "note": "HSE06's gap is 2.64 eV. At the charge +1 the carrier is lower when spread over the cell in r²SCAN+rVV10, where a higher state that holds it is counted.", "HSE06": -1.47, "screened hybrid": -1.53, "r²SCAN+rVV10": -1.6, "rev-vdW-DF2": -1.54}, {"member": "Te_O in SnO", "note": "HSE06's gap is 3.99 eV. In HSE06 and the screened hybrid the perfect sheet's own level for trapped holes is deeper than this one or within 0.2 eV of it, so in this step the defect holds them little better, if at all. At the charge +1 the same atoms were 0.5 eV lower as another defect, in r²SCAN+rVV10's rough search, which isn't counted.", "HSE06": -1.95, "screened hybrid": -1.96, "r²SCAN+rVV10": -1.96}, {"member": "Te_S in SnS", "note": "HSE06's gap is 2.23 eV. The defect overlaps its images, so this value depends on the cell's size. In r²SCAN+rVV10 it moves by -0.14 eV from Γ to the zone's boundary. In HSE06 and the screened hybrid the perfect sheet's own level for trapped holes is deeper than this one or within 0.2 eV of it, so in this step the defect holds them little better, if at all. In HSE06 the charge +1 is never the lowest (negative U).", "HSE06": -1.07, "screened hybrid": -1.14, "r²SCAN+rVV10": -1.06}, {"member": "Te_Se in SnSe", "note": "No such level was found in or near the gap."}, {"member": "Te_S in GeS", "note": "HSE06's gap is 2.46 eV. In HSE06 and the screened hybrid the perfect sheet's own level for trapped holes is deeper than this one or within 0.2 eV of it, so in this step the defect holds them little better, if at all. At the charge +1, r²SCAN+rVV10 has another shape or spin than HSE06, and rev-vdW-DF2 starts from that. At the charge +1 the carrier is lower when spread over the cell in r²SCAN+rVV10, where a higher state that holds it is counted.", "HSE06": -1.53, "screened hybrid": -1.6, "r²SCAN+rVV10": -1.86, "rev-vdW-DF2": -1.85}, {"member": "Te_Se in GeSe", "note": "No such level was found in or near the gap."}, {"member": "Te_S in MoSSe", "note": "No such level was found in or near the gap."}, {"member": "Te_Se in MoSSe", "note": "No such level was found in or near the gap."}, {"member": "Te_S in WSSe", "note": "No such level was found in or near the gap."}, {"member": "Te_Se in WSSe", "note": "No such level was found in or near the gap."}, {"member": "Te_S in PdS₂", "note": "No such level was found in or near the gap."}, {"member": "Te_Cl in ZrNCl", "note": "HSE06's gap is 2.89 eV.", "HSE06": -0.64, "screened hybrid": -0.77, "r²SCAN+rVV10": -0.89, "rev-vdW-DF2": -0.76}, {"member": "Te_N in ZrNCl", "note": "HSE06's gap is 2.89 eV. A carrier spreads over the cell, so this is a shallow, band-like level whose depth is mostly set by the cell's size, above all in the screened hybrid. In r²SCAN+rVV10 it moves by +0.23 eV from Γ to the zone's boundary. At the charge +1 the same atoms were 1.2 eV lower as another defect, in r²SCAN+rVV10's rough search, which isn't counted. At the charge 0 the same atoms were 1.2 eV lower as another defect, in HSE06, which isn't counted.", "HSE06": 1.01, "screened hybrid": 1.08, "r²SCAN+rVV10": 0.72, "rev-vdW-DF2": 0.59}, {"member": "Te_S in TiS₃", "note": "HSE06's gap is 1.09 eV. At the charge +1, r²SCAN+rVV10 has another shape or spin than HSE06, and rev-vdW-DF2 starts from that. At the charge +1 the carrier is lower when spread over the cell in HSE06 and r²SCAN+rVV10, where a higher state that holds it is counted.", "HSE06": -0.84, "screened hybrid": -0.85, "r²SCAN+rVV10": -0.91, "rev-vdW-DF2": -0.97}, {"member": "Te_S(inner) in TiS₃", "note": "No such level was found in or near the gap."}, {"member": "Te_Cl in BiOCl", "note": "Its atoms didn't stay as named."}, {"member": "Te_O in BiOCl", "note": "HSE06's gap is 3.77 eV. At the charge 0 the same atoms were 0.8 eV lower as another defect, in HSE06, which isn't counted.", "HSE06": -0.1, "screened hybrid": -0.16, "r²SCAN+rVV10": -0.22, "rev-vdW-DF2": -0.13}], "agreement": {"margin": 0.1, "all methods": {"on_each_member's_sign": {"agree": 17, "disagree": 0, "too_close_to_tell": 2}, "on_each_pair's_order": {"agree": 142, "disagree": 6, "too_close_to_tell": 23}}, "screened hybrid against HSE06": {"on_each_member's_sign": {"agree": 17, "disagree": 0, "too_close_to_tell": 2}, "on_each_pair's_order": {"agree": 151, "disagree": 0, "too_close_to_tell": 20}, "mean_difference": -0.0311, "mean_absolute_difference_as_percent_of_the_mean_size": 4.5, "mean_absolute_difference_in_changes_between_members_as_percent_of_their_mean_size": 6.3}, "r²SCAN+rVV10 against HSE06": {"on_each_member's_sign": {"agree": 16, "disagree": 0, "too_close_to_tell": 2}, "on_each_pair's_order": {"agree": 129, "disagree": 4, "too_close_to_tell": 20}, "mean_difference": -0.0611, "mean_absolute_difference_as_percent_of_the_mean_size": 12.8, "mean_absolute_difference_in_changes_between_members_as_percent_of_their_mean_size": 20.2}, "rev-vdW-DF2 against HSE06": {"on_each_member's_sign": {"agree": 12, "disagree": 0, "too_close_to_tell": 2}, "on_each_pair's_order": {"agree": 74, "disagree": 3, "too_close_to_tell": 14}, "mean_difference": -0.0357, "mean_absolute_difference_as_percent_of_the_mean_size": 22.1, "mean_absolute_difference_in_changes_between_members_as_percent_of_their_mean_size": 30.0}}}, {"quantity": "the (0/-1) level, in eV above the middle of each method's own gap", "methods_and_checks": ["Plane-wave DFT, of single defects or pairs in free-standing monolayers, in cells of 72 to 252 sites at Γ, with no spin–orbit coupling. Each charge's lowest shape and spin was searched for, and charged cells are corrected to a lone defect. HSE06, r²SCAN+rVV10 and rev-vdW-DF2 are relaxed on their own lattices. The screened hybrid, whose exact exchange follows the sheet's screening, is a single point on HSE06's structure. X_Y is X on a site of Y, v a vacancy, ad an adatom and i an interstitial. The levels missed their lab check, by about 15% of the gap against 12 that were measured on substrates, and ordered those no better than chance. HSE06's type of doping was right in 24 of 26 cases. No formation energy was checked against a measurement."], "members": [{"member": "Te_S in MoS₂", "note": "No such level was found in or near the gap."}, {"member": "Te_S in WS₂", "note": "No such level was found in or near the gap."}, {"member": "Te_Se in WSe₂", "note": "No such level was found in or near the gap."}, {"member": "Te_Se in MoSe₂", "note": "No such level was found in or near the gap."}, {"member": "Te_Se in InSe", "note": "No such level was found in or near the gap."}, {"member": "Te_S in HfS₂", "note": "No such level was found in or near the gap."}, {"member": "Te_S in ZrS₂", "note": "No such level was found in or near the gap."}, {"member": "Te_Se in HfSe₂", "note": "No such level was found in or near the gap."}, {"member": "Te_Se in ZrSe₂", "note": "No such level was found in or near the gap."}, {"member": "Te_Se in PtSe₂", "note": "No such level was found in or near the gap."}, {"member": "Te_S in PtS₂", "note": "HSE06's gap is 2.69 eV. In HSE06 and the screened hybrid the perfect sheet's own level for trapped electrons is deeper than this one or within 0.2 eV of it, so in this step the defect holds them little better, if at all.", "HSE06": 1.51, "screened hybrid": 1.44, "r²SCAN+rVV10": 1.35}, {"member": "Te_S in SnS₂", "note": "No such level was found in or near the gap."}, {"member": "Te_Se in SnSe₂", "note": "No such level was found in or near the gap."}, {"member": "Te_Se in PdSe₂", "note": "No such level was found in or near the gap."}, {"member": "Te_Se in GaSe", "note": "HSE06's gap is 2.85 eV. In HSE06 and the screened hybrid the perfect sheet's own level for trapped electrons is deeper than this one or within 0.2 eV of it, so in this step the defect holds them little better, if at all. At the charge -1 the carrier is lower when spread over the cell in HSE06 and r²SCAN+rVV10, where a higher state that holds it is counted.", "HSE06": 1.91, "screened hybrid": 1.94, "r²SCAN+rVV10": 1.72}, {"member": "Te_S in GaS", "note": "No such level was found in or near the gap."}, {"member": "Te_N in MoSi₂N₄", "note": "HSE06's gap is 2.28 eV.", "HSE06": 0.65, "screened hybrid": 0.65, "r²SCAN+rVV10": 0.53, "rev-vdW-DF2": 0.37}, {"member": "Te_N(inner) in MoSi₂N₄", "note": "HSE06's gap is 2.28 eV.", "HSE06": 0.04, "screened hybrid": 0.12, "r²SCAN+rVV10": -0.01, "rev-vdW-DF2": -0.35}, {"member": "Te_N in WSi₂N₄", "note": "HSE06's gap is 2.64 eV.", "HSE06": 0.24, "screened hybrid": 0.32, "r²SCAN+rVV10": 0.18, "rev-vdW-DF2": 0.05}, {"member": "Te_N(inner) in WSi₂N₄", "note": "HSE06's gap is 2.64 eV.", "HSE06": -0.41, "screened hybrid": -0.28, "r²SCAN+rVV10": -0.4, "rev-vdW-DF2": -0.71}, {"member": "Te_O in SnO", "note": "HSE06's gap is 3.99 eV.", "HSE06": 1.23, "screened hybrid": 1.21, "r²SCAN+rVV10": 1.21, "rev-vdW-DF2": 1.26}, {"member": "Te_S in SnS", "note": "No such level was found in or near the gap."}, {"member": "Te_Se in SnSe", "note": "No such level was found in or near the gap."}, {"member": "Te_S in GeS", "note": "HSE06's gap is 2.46 eV. In HSE06 and the screened hybrid the perfect sheet's own level for trapped electrons is deeper than this one or within 0.2 eV of it, so in this step the defect holds them little better, if at all. At the charge -1 the carrier is lower when spread over the cell in HSE06 and r²SCAN+rVV10, where a higher state that holds it is counted.", "HSE06": 1.49, "screened hybrid": 1.5, "r²SCAN+rVV10": 1.62}, {"member": "Te_Se in GeSe", "note": "No such level was found in or near the gap."}, {"member": "Te_S in MoSSe", "note": "No such level was found in or near the gap."}, {"member": "Te_Se in MoSSe", "note": "No such level was found in or near the gap."}, {"member": "Te_S in WSSe", "note": "No such level was found in or near the gap."}, {"member": "Te_Se in WSSe", "note": "No such level was found in or near the gap."}, {"member": "Te_S in PdS₂", "note": "No such level was found in or near the gap."}, {"member": "Te_Cl in ZrNCl", "note": "HSE06's gap is 2.89 eV.", "HSE06": 0.33, "screened hybrid": 0.35, "r²SCAN+rVV10": 0.19, "rev-vdW-DF2": 0.15}, {"member": "Te_N in ZrNCl", "note": "No such level was found in or near the gap."}, {"member": "Te_S in TiS₃", "note": "No such level was found in or near the gap."}, {"member": "Te_S(inner) in TiS₃", "note": "No such level was found in or near the gap."}, {"member": "Te_Cl in BiOCl", "note": "HSE06's gap is 3.77 eV.", "HSE06": -0.15, "screened hybrid": -0.09, "r²SCAN+rVV10": -0.25, "rev-vdW-DF2": -0.22}, {"member": "Te_O in BiOCl", "note": "HSE06's gap is 3.77 eV. At the charge 0 the same atoms were 0.8 eV lower as another defect, in HSE06, which isn't counted. At the charge -1 the same atoms were 1.3 eV lower as another defect, in HSE06, which isn't counted.", "HSE06": 1.76, "screened hybrid": 1.78, "r²SCAN+rVV10": 1.63, "rev-vdW-DF2": 1.7}], "agreement": {"margin": 0.1, "all methods": {"on_each_member's_sign": {"agree": 8, "disagree": 1, "too_close_to_tell": 2}, "on_each_pair's_order": {"agree": 49, "disagree": 1, "too_close_to_tell": 5}}, "screened hybrid against HSE06": {"on_each_member's_sign": {"agree": 9, "disagree": 0, "too_close_to_tell": 2}, "on_each_pair's_order": {"agree": 53, "disagree": 0, "too_close_to_tell": 2}, "mean_difference": 0.0309, "mean_absolute_difference_as_percent_of_the_mean_size": 5.3, "mean_absolute_difference_in_changes_between_members_as_percent_of_their_mean_size": 6.5}, "r²SCAN+rVV10 against HSE06": {"on_each_member's_sign": {"agree": 10, "disagree": 0, "too_close_to_tell": 1}, "on_each_pair's_order": {"agree": 50, "disagree": 0, "too_close_to_tell": 5}, "mean_difference": -0.0755, "mean_absolute_difference_as_percent_of_the_mean_size": 11.4, "mean_absolute_difference_in_changes_between_members_as_percent_of_their_mean_size": 10.6}, "rev-vdW-DF2 against HSE06": {"on_each_member's_sign": {"agree": 6, "disagree": 0, "too_close_to_tell": 2}, "on_each_pair's_order": {"agree": 26, "disagree": 1, "too_close_to_tell": 1}, "mean_difference": -0.18, "mean_absolute_difference_as_percent_of_the_mean_size": 31.2, "mean_absolute_difference_in_changes_between_members_as_percent_of_their_mean_size": 19.9}}}]}